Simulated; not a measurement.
{"formula": "Y2CoPt3Al4", "space_group": "P-4m2", "property": "relaxed structure and formation energy", "method": {"name": "r²SCAN", "program": "dft", "known_error": "On magnetic metals in our tests, it missed measured formation enthalpies by 0.08 eV per atom and volumes by 2% on average. Its competing phases and elements may have used any of our builds. Put on one zero, their energies agreed within 0.13 meV per atom in nine of ten, but about one magnetic run in fifty ended in another state."}, "notes": ["A learned potential took the relaxation's first steps, and DFT finished it. No distortion of lower symmetry was looked for, except any that an order of spins or orbitals brings, so the crystal may be unstable against one.", "The values with spin–orbit coupling rest on a further run, with no atom moved and the spins started along c. All the others leave it out.", "The hull is built from a list of measured and predicted phases of these elements, in the same method. Most of those were relaxed by a learned potential and then loosely by DFT, which in a few left the potential's cell as it was.", "In our tests the cohesive energies of 22 transition metals missed by 0.4 eV per atom on average, and a compound carries its elements' errors in proportion.", "The states at the Fermi level are averaged over about 0.1 eV.", "A label such as Pt1 counts that element's sites, in the structure's order.", "Our list of phases has no other structure of this formula, so none was compared.", "r²SCAN puts the magnetic metals Cr, Fe and Co too low in energy beside many of their compounds, so one that has been made can seem unstable, most of all where that element is among its competing phases. In our tests, the formation energies of CoSb, Co₂P, Zr₂Co, HfCo₂, FeGe, FeSi and Cr₃Si lay about 0.1 to 0.2 eV per atom above measured ones, but those of Pt's alloys with Cr or Fe (CrPt₃, FePt, FePt₃ and Fe₃Pt) lay about as far below."], "caution": "Some of these results are doubtful; see the notes after them.", "structure": {"cell": {"a": 4.22, "c": 10.061}, "sites": [["Y", "2g", 0, 0.5, 0.2371], ["Co", "1a", 0, 0, 0], ["Pt", "1b", 0.5, 0.5, 0], ["Pt", "2g", 0, 0.5, 0.6358], ["Al", "1c", 0.5, 0.5, 0.5], ["Al", "1d", 0, 0, 0.5], ["Al", "2g", 0, 0.5, 0.8794]], "relaxed_in": "r²SCAN", "before_relaxation": {"source": "a calculated one from the Alexandria database", "space_group": "P-4m2", "cell": {"a": 4.136, "c": 10.543}, "sites": [["Y", "2g", 0, 0.5, 0.2404], ["Co", "1a", 0, 0, 0], ["Pt", "1b", 0.5, 0.5, 0], ["Pt", "2g", 0, 0.5, 0.6394], ["Al", "1c", 0.5, 0.5, 0.5], ["Al", "1d", 0, 0, 0.5], ["Al", "2g", 0, 0.5, 0.8767]]}}, "values": {"formation_energy_eV_per_atom": -1.022, "energy_above_hull_meV_per_atom": 67, "cohesive_energy_eV_per_atom": 5.46, "band_gap_eV": 0.0, "states_at_fermi_level_per_eV_per_atom": 0.61, "unenhanced_sommerfeld_coefficient_mJ_per_K2_per_mol_of_atoms": 1.43, "density_g_per_cm3": 8.62, "volume_Å3_per_atom": 17.92, "magnetic_order": "antiferromagnetic", "kind_of_order_is_decided_in_this_method": true, "net_moment_μB_per_formula_unit": 0.0, "formation_energy_with_spin_orbit_eV_per_atom": -1.015, "band_gap_with_spin_orbit_eV": 0.0, "states_at_fermi_level_with_spin_orbit_per_eV_per_atom": 0.56, "dimensions_of_bonding": 3, "is_polar": false, "nearest_neighbours_Å": {"Co–Al": 2.43, "Pt–Al": 2.43, "Y–Co": 3.19}, "neighbours": {"Y": "2 Co at 3.19 Å, 6 Pt (2 at 3.19 and 4 at 3.25 Å) and 8 Al (4 at 3.21 and 4 at 3.38 Å)", "Co": "4 Al at 2.43 Å, 4 Pt at 2.98 Å and 4 Y at 3.19 Å [distorted cuboctahedron]", "Pt1": "4 Al at 2.43 Å, 4 Co at 2.98 Å and 4 Y at 3.19 Å [distorted cuboctahedron]", "Pt2": "5 Al (1 at 2.45 and 4 at 2.51 Å) and 4 Y at 3.25 Å", "Al1 and Al2": "4 Pt at 2.51 Å, 4 Al at 2.98 Å and 4 Y at 3.38 Å [distorted cuboctahedron]", "Al3": "2 Co at 2.43 Å, 3 Pt (2 at 2.43 and 1 at 2.45 Å) and 4 Y at 3.21 Å"}, "lowest_mixture_of_other_formulas": [{"formula": "Y3Pt5Al6", "space_group": "Immm", "share_of_atoms": 0.35, "formation_energy_eV_per_atom": -1.199, "structure_is_from": "our own calculations"}, {"formula": "Y2Pt4Al3", "space_group": "Cmce", "share_of_atoms": 0.225, "formation_energy_eV_per_atom": -1.257, "structure_is_from": "Alexandria"}, {"formula": "YPtAl", "space_group": "Pnma", "share_of_atoms": 0.225, "formation_energy_eV_per_atom": -1.241, "structure_is_from": "the Materials Project"}, {"formula": "CoAl", "space_group": "Pm-3m", "share_of_atoms": 0.2, "formation_energy_eV_per_atom": -0.537, "structure_is_from": "the Materials Project"}], "energy_above_that_mixture_meV_per_atom": 67}, "notes_on_the_results": {"notes": ["The formation energy is relative to hcp Y (ferromagnetic in r²SCAN, unlike the real metal; the moments lower that metal by about 40 meV per Y atom), ferromagnetic fcc Co (lower in r²SCAN than its usual form), fcc Pt and fcc Al.", "Only some starts reach its moments, and DFT often gives such a metal moments that the real one lacks, so this one's may not be real."]}, "run_times": {"relaxation_and_ground_state": ["The learned potential PET-OMat, first guess at the structure, which DFT may not use (10 atoms): 9 s on 4 vCPUs (AMD EPYC).", "r²SCAN single point, 14 runs (10 atoms): from 11 s (196 k-points, light settings) to 70 s (486 k-points, spin-polarised) on 4 vCPUs (AMD EPYC), summing to 5.9 min.", "r²SCAN single point, 14 runs (spin-polarised): from 13 s (20 atoms, 98 k-points, light settings) to 2.4 min (40 atoms, 144 k-points) on 16 vCPUs (AMD EPYC), summing to 8.2 min.", "r²SCAN relaxation, 10 runs: from 13 s (10 atoms, 486 k-points, 4 steps) to 2.8 min (40 atoms, 60 k-points, spin-polarised, 6 steps) on 16 vCPUs (AMD EPYC), summing to 8.1 min.", "r²SCAN single point with band energies (20 atoms, 243 k-points, bands at 65 k-points, spin-polarised): 62 s on 16 vCPUs (AMD EPYC).", "r²SCAN single point with density of states (20 atoms, 75 k-points, 600-point k-mesh for the density of states, spin-polarised): 31 s on 16 vCPUs (AMD EPYC).", "r²SCAN+SOC single point with density of states (20 atoms, 75 k-points, 600-point k-mesh for the density of states): 71 s on 16 vCPUs (AMD EPYC).", "Together these used 5.5 vCPU-hours."]}}